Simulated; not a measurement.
{"formula": "Bi5Ti2O12", "space_group": "C2/m", "property": "dielectric response", "method": {"name": "PBEsol perturbation theory, at 0 K", "program": "dft", "known_error": "In our tests of PBEsol on magnetic insulators, nearly all with a U, the electronic permittivity was typically 17% above the measured one (17 crystals, whose mean errors ran from 5 to 40%), and the static one typically 15% off, mostly too high, and at worst by about 43% (19, many measured at room temperature)."}, "notes": ["HSE06, or a U, can also open a gap in a crystal that is really a metal, and an insulator's response then doesn't apply to it.", "The remaining notes are on the crystal's structure and ground state.", "Without a U, r²SCAN can turn an insulating oxide or halide with moments into a metal.", "r²SCAN can give a metal moments that are too large, or that the real one lacks, and can choose the wrong order."], "caution": "Some of these results are doubtful; see the notes after them.", "values": {"static_permittivity": null, "electronic_permittivity": null, "ionic_permittivity": null, "refractive_index": null, "principal_refractive_indices": null, "birefringence": null, "reflectance_below_the_gap": null, "electronic_polarisability_Å3_per_formula_unit": null, "static_permittivity_tensor": null, "electronic_permittivity_tensor": null, "born_charges_e": null, "infrared_active_frequencies_cm-1": null, "permittivity_that_each_adds": null, "other_optical_frequencies_cm-1": null, "highest_polar_longitudinal_frequency_cm-1": null}, "structure": {"cell": {"a": 12.642, "b": 6.057, "c": 7.321, "beta": 107.55}, "sites": [["Bi", "2a", 0, 0, 0], ["Bi", "4i", 0.3085, 0, 0.1484], ["Bi", "4i", 0.3121, 0, 0.6662], ["Ti", "4h", 0, 0.2383, 0.5], ["O", "4i", 0.0018, 0, 0.3241], ["O", "4i", 0.4996, 0, 0.68], ["O", "8j", 0.1417, 0.242, 0.072], ["O", "8j", 0.1598, 0.2676, 0.5863]], "relaxed_in": "r²SCAN", "starting_structure": "a calculated one from the Alexandria database"}, "ground_state": {"method": "r²SCAN", "program": "dft", "energy_above_hull_meV_per_atom": 62, "magnetic_order": "ferromagnetic", "kind_of_order_is_decided_in_this_method": false}, "notes_on_the_results": {"notes": ["No permittivity is given. In r²SCAN the gap is under 0.3 eV, so the crystal was relaxed again in PBEsol. These results are for that crystal, and the structure that is given is the one from which it began. The new cell is 1.0% smaller. In PBEsol the crystal has no gap, so it screens a steady field completely.", "The crystal has no gap in r²SCAN, and a separate run found one of 0.48 eV in HSE06. Spin–orbit coupling, which is left out, may narrow or close this gap. In our tests on 266 insulators with bismuth, it took 0.45 eV off the gap in the median, and up to 1.7.", "The remaining notes are on the crystal's structure and ground state.", "The magnetic order is undecided, since the lowest states are too close to rank with confidence."]}, "run_times": {"this_property": ["r²SCAN+U single point (19 atoms, 36 k-points, spin-polarised): 29 s on 4 vCPUs (AMD EPYC).", "r²SCAN+U single point (19 atoms, 336 k-points, spin-polarised): 24 s on 16 vCPUs (AMD EPYC).", "r²SCAN+U relaxation (19 atoms, 135 k-points, spin-polarised, 9 steps): 27 s on 16 vCPUs (AMD EPYC).", "PBEsol single point (19 atoms, 36 k-points, spin-polarised): 21 s on 4 vCPUs (AMD EPYC).", "PBEsol single point, 3 runs (19 atoms, 336 k-points): from 13 s to 27 s (spin-polarised) on 16 vCPUs (AMD EPYC), summing to 58 s.", "PBEsol relaxation (19 atoms, 135 k-points, 8 steps): 12 s on 16 vCPUs (AMD EPYC).", "PBEsol single point with band energies (19 atoms, 200 k-points, bands at 238 k-points): 20 s on 16 vCPUs (AMD EPYC).", "Together these used 41 vCPU-minutes."]}}